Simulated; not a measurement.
{"formula": "In2TeSe2", "space_group": "C2/m", "property": "Bader charges", "method": {"name": "r²SCAN+rVV10, with Bader's analysis of the density", "program": "our DFT code", "known_error": "In our tests on over 100 crystals, our DFT code's and VASP's mean charges of an element differed by 0.01 e in the median, and by about 0.3 e at most, in perchlorates, where our DFT code's match a calculation with all the electrons."}, "notes": ["A Bader charge is not an oxidation state: in a salt it's usually smaller, and in an alloy it also counts how the atoms share the space.", "Our own script averages the atoms' charges, and gives any maximum of the density on a bond between two like atoms of a non-metal or metalloid to those atoms.", "The values leave out spin–orbit coupling.", "The remaining notes are on the crystal's structure and ground state.", "Without spin–orbit coupling, a narrow gap in r²SCAN+rVV10 of a compound of Sb, Te, Hg or Tl can be too wide as well as too narrow."], "caution": "The crystal's structure or ground state is in some doubt; see the notes after the results.", "structure": {"cell": {"a": 20.822, "b": 4.094, "c": 6.855, "beta": 93.17}, "sites": [["In", "4i", 0.1149, 0, 0.4701], ["In", "4i", 0.3468, 0, 0.9632], ["Te", "4i", 0.2291, 0, 0.2601], ["Se", "4i", 0.0944, 0, 0.8339], ["Se", "4i", 0.4425, 0, 0.7037]], "relaxed_in": "r²SCAN+rVV10", "starting_structure": "a calculated one from the Alexandria database"}, "values": {"mean_charges_e": {"In": 1.07, "Te": -0.64, "Se": -0.75}, "mean_basin_volumes_Å3": {"In": 19.8, "Te": 38.3, "Se": 34.0}}, "ground_state": {"method": "r²SCAN+rVV10", "program": "our DFT code", "energy_above_hull_meV_per_atom": 43, "magnetic_order": "none"}, "notes_on_the_results": {"notes": ["The remaining notes are on the crystal's structure and ground state.", "Another structure of this formula, one built by analogy with a form of Ga₂TeSe₂, in space group I4_1md, lies 34 meV per atom below the crystal."]}, "run_times": {"this_property": ["Our DFT code, r²SCAN+rVV10 single point with Bader charges (10 atoms, 144 k-points): 12 s on 16 vCPUs (AMD EPYC)."]}}